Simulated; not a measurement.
{"material": "amorphous MgO on monolayer WSe₂", "family": "amorphous insulators on monolayer channels", "design": {"channel": "WSe2", "host": "Mg", "guest": "Mg", "share": 0.2, "nitrogen": 0}, "what": "band alignment of amorphous MgO and monolayer WSe₂, as the mean of 16 stacks", "method": "A stack is periodic, with one perfect trigonal prismatic sheet of 12 formula units between the two faces of a film of the insulator. The film was melted and quenched alone by the learned potential PET-MAD, with every mass set to 25 u, and four hydrogens on each face, which extra anions balance (two H₂O in an oxide). Restraints kept it within 21 Å, the anions apart, and each hydrogen on an anion near its face. That potential, with D3's dispersion, laid the sheet on the film and set the stack's height. Then r²SCAN+rVV10 relaxed its atoms for up to about eight steps at Γ, and r²SCAN at one other k-point lined up the sheet and the film's middle by the potentials at their atoms. The insulator's edges are medians over 6 cells of the glass alone, which PET-MAD quenched and r²SCAN relaxed. They are from PBE0 with 1/ε∞ of exact exchange, in one snapshot of PET-MAD's zero-point and 300 K vibrations. The sheet is cut from the 2H crystal, as r²SCAN+rVV10 relaxes that. Its edges are the free sheet's in HSE06, each moved as spin–orbit coupling moves r²SCAN's. The code is our DFT code, but for the crystal, the spin–orbit shifts and the glass's ε∞, which are VASP's. The optical permittivity is from r²SCAN in VASP.", "check_against_measurements": {"summary": "This method failed its check, against 20 barriers for holes by photoemission on MoS₂ and WS₂ of one or more layers. A change of insulator was 1.31 eV off (root mean square), where 0.5 was allowed and predicting no change gives 1.28. The values were 1.0 eV off, and the worst, one each of TiO₂ and ZnO, 2.5 eV. Three changes of channel on silica were 0.95 eV off, against 0.57. Six conduction edges by internal photoemission were from 0.4 eV too low to 1.4 eV too high. These figures are from before hydrogen was tethered to the anions in the melt. The channel's gap, which the barrier for electrons subtracts, is unchecked, as are the density, the permittivity and the bonds.", "properties": {}}, "caveats": ["The barriers rest on the dipoles of the film's faces, which the potential and the assumed amount of hydrogen set, and the standard errors leave that out. The potential feels no long-range field, and nothing keeps a film unpolarised. So a stack's barriers are for the film's middle, between faces whose own can differ by 2 eV. An insulator that is grown on a sheet may meet it quite differently, and its screening of the sheet's gap isn't included.", "A stack has a gap if r²SCAN gives it over 0.3 eV at its one k-point. The others are averaged in, and the mean is unsound if they are the majority.", "By our own rule, a cell is partly crystallised if its cations' strongest Bragg peak is over half a perfect crystal's. Glassy ones have 0.15 to 0.4 of it, and some lie between.", "The hybrid's gaps of these glasses can miss those of real films by about 2 eV either way. Silica's is 9.9 eV against a measured 8.9 (Afanas'ev and Stesmans, 2000).", "The quick quench leaves defects in some films, such as molecules of water, or silicon with under four anions."], "percent_of_stacks_with_a_gap": 100.0, "channel_gap_ev": 1.763, "values": {"electron_barrier_ev": 2.103, "hole_barrier_ev": 1.795, "insulator_gap_ev": 5.66, "density_g_cm3": 2.906, "optical_permittivity": 2.899}, "standard_errors_of_sampling": {"electron_barrier_ev": 0.089, "hole_barrier_ev": 0.08, "insulator_gap_ev": 0.04, "density_g_cm3": 0.02, "optical_permittivity": 0.012}, "standard_deviation_between_stacks_ev": 0.279, "with_the_glass_edges_from": {"r2scan": {"electron_barrier_ev": 1.504, "hole_barrier_ev": 0.108}, "hse06": {"electron_barrier_ev": 1.631, "hole_barrier_ev": 0.921}, "dielectric_dependent_pbe0_at_rest": {"electron_barrier_ev": 2.222, "hole_barrier_ev": 1.962}}, "partly_crystallised_but_counted_with_the_rest": {"stacks": "0 of 16", "cells_of_the_glass": "0 of 6"}, "estimate_for_four_sheets": {"how": "No such stack was calculated. Four free sheets' edges are placed by the potentials at their outermost sheet's atoms, in the monolayer's line-up. They are from a 6×6 k-mesh, which can widen the gap by about 0.1 eV.", "electron_barrier_ev": 2.219, "hole_barrier_ev": 1.852, "channel_gap_ev": 1.59}, "definitions": "The barrier for holes is the channel's valence edge less the insulator's, and that for electrons is the insulator's conduction edge less the channel's. By our own rule, the glass's valence edge passes over one filled level for every 20 anions, which in oxides usually puts it 0.2 to 0.7 eV under the highest, and with nitrogen can put it further. Its conduction edge passes over up to as many empty levels that are spread over fewer than ten atoms.", "run_times": ["r²SCAN and HSE06 on the channel in our DFT code, 2 runs (3 to 12 atoms): 24 to 45 s each on 16 vCPUs (AMD EPYC, Intel Xeon).", "melt, quench and vibrations of the glass with PET-MAD, 6 runs (132 atoms): 2,167 to 2,276 s each on 4 vCPUs (AMD EPYC).", "r²SCAN relaxation of the glass in our DFT code, 6 runs (132 atoms): 111 to 925 s each on 16 vCPUs (AMD EPYC, Intel Xeon).", "levels of the glass in our DFT code, once with HSE06 and twice with dielectric-dependent PBE0, 6 runs (132 atoms): 323 to 548 s each on 16 vCPUs (AMD EPYC).", "melt and quench of the film with PET-MAD, 16 runs (168 atoms): 2,669 to 4,823 s each on 4 vCPUs (AMD EPYC).", "relaxation of the sheet on the film with PET-MAD and D3, 16 runs (204 atoms): 609 to 923 s each on 4 vCPUs (AMD EPYC).", "r²SCAN+rVV10 relaxation of the stack in our DFT code, 16 runs (204 atoms): 79 to 272 s each on 16 vCPUs (AMD EPYC, Intel Xeon)."]}